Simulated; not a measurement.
{"formula": "Al2Si2O5(OH)4", "space_group": "Cc", "property": "orbital make-up of the electronic states", "method": {"name": "r²SCAN+rVV10, with Löwdin's projections of the states", "program": "our DFT code", "known_error": "In our tests on 61 crystals, our DFT code and VASP agreed within 0.05 eV on a centre and 1 point on a share nine times in ten, but another choice of orbitals often changes a share by 10 to 60% of itself, and typically moves a centre by 0.1 eV, or by 0.3 for an early metal's d and 0.7 for a metal's p."}, "notes": ["Our DFT code projects the states on free atoms' orbitals, made orthogonal by Löwdin's method, and our own script averages over energy, so counts and shares are approximate.", "A shell's centre is the mean energy of the middle 80% of its filled states, over all its element's atoms, and its marks are the means around their 10% and 90% points. Its count includes its share of the bonds, so a formally empty shell has one too.", "What a shell has below the lowest energy that is counted, as in the 2s bands of N, O and F, is left out, so its count can be short.", "Energies are from the valence-band top, and states are counted down to −12 eV. A shell may have gaps between its marks, so its centre is a mean and needn't be a level. Weight in a distant band can pull a mark far out, and the centre too.", "The shares of the highest filled and the lowest empty state are means over any states that are degenerate with them. Those within 0.3 eV can differ, since a flatter band nearby can outweigh that state.", "The remaining notes are on the crystal's structure and ground state.", "The gap in r²SCAN+rVV10 is typically 20 to 30% too narrow, by our tests."], "caution": "Some of these results are doubtful; see the notes after them.", "values": {"filled_shells": {"Al 3p": {"electrons_per_atom": 0.7, "centre_eV": -3.75, "lower_mark_eV": -6.4, "upper_mark_eV": -1.6}, "H 1s": {"electrons_per_atom": 0.3, "centre_eV": -5.5, "lower_mark_eV": -6.8, "upper_mark_eV": -3.1}, "Si 3p": {"electrons_per_atom": 0.9, "centre_eV": -5.03, "lower_mark_eV": -7.2, "upper_mark_eV": -2.5}, "O 2p": {"electrons_per_atom": 5.1, "centre_eV": -2.92, "lower_mark_eV": -6.5, "upper_mark_eV": -0.5}}, "shares_within_0.3_eV_of_the_valence_band_top_percent": {"O 2p": 98, "Al 3p": 1, "the rest": 2}, "shares_within_0.3_eV_of_the_conduction_band_bottom_percent": {"H 1s": 26, "O 2p": 4, "Al 3p": 2, "Si 3p": 2, "the rest": 66}, "shares_of_the_highest_filled_state_percent": {"O 2p": 98, "the rest": 1}, "shares_of_the_lowest_empty_state_percent": {"H 1s": 28, "O 2p": 2, "Si 3p": 1, "the rest": 69}}, "structure": {"cell": {"a": 5.115, "b": 8.864, "c": 14.312, "beta": 94.86}, "sites": [["Al", "4a", 0, 0.089, 0], ["Al", "4a", 0.0064, 0.2464, 0.4992], ["H", "4a", 0.1407, 0.2398, 0.8669], ["H", "4a", 0.1181, 0.078, 0.3676], ["H", "4a", 0.0774, 0.4849, 0.4144], ["H", "4a", 0.4278, 0.1729, 0.5793], ["Si", "4a", 0.39, 0.1038, 0.1908], ["Si", "4a", 0.4023, 0.4322, 0.1914], ["O", "4a", 0.1141, 0.0783, 0.435], ["O", "4a", 0.1243, 0.4891, 0.2231], ["O", "4a", 0.1314, 0.0425, 0.238], ["O", "4a", 0.1722, 0.3942, 0.4323], ["O", "4a", 0.1749, 0.2342, 0.9341], ["O", "4a", 0.3326, 0.2668, 0.5742], ["O", "4a", 0.333, 0.1153, 0.0787], ["O", "4a", 0.4067, 0.4236, 0.0792], ["O", "4a", 0.4595, 0.2668, 0.238]], "relaxed_in": "r²SCAN+rVV10", "starting_structure": "a measured one from the Crystallography Open Database"}, "ground_state": {"method": "r²SCAN+rVV10", "program": "our DFT code", "energy_above_hull_meV_per_atom": 9, "magnetic_order": "none"}, "notes_on_the_results": {"notes": ["The rest of the states lies in shells that aren't named, such as most elements' outer s, or in no orbital, as between the atoms. At the conduction-band bottom it is so large that the named shells are a poor description."]}, "run_times": {"this_property": ["Our DFT code, r²SCAN+rVV10 single point with density of states (34 atoms, 108 k-points, 676-point k-mesh for the density of states): 84 s on 16 vCPUs (AMD EPYC)."]}}